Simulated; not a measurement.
{"formula": "Cu2HgSiTe3Se", "space_group": "Cm", "property": "point defect", "of": {"defect": "Te on Se's site"}, "method": {"name": "HSE06 supercell at one k-point, with the atoms held where r²SCAN+rVV10 left them after a search in PBEsol, and corrected for its size", "program": "VASP 6.6.1, with our DFT code for the band gap and the permittivities, and pydefect 0.10.1 for the correction", "known_error": "This sort of defect wasn't checked systematically, but donors' levels deeper than 0.1 eV were 0.3 eV from measured ones on average, and anion vacancies' 0.5 eV."}, "notes": ["An electron that might trap itself beside it wasn't sought. Only the nearest neighbours are listed, so longer bonds may be left out.", "The remaining notes are on the crystal's structure and ground state.", "r²SCAN+rVV10 puts Cu's and Ag's filled d levels too high, so such a compound's gap is typically 0.6 to 1.1 eV too narrow, and can close.", "With spin–orbit coupling a gap in r²SCAN+rVV10 is usually too narrow, so it needn't be nearer the real one than the gap without."], "caution": "Some of these results are doubtful; see the notes after them.", "structure": {"cell": {"a": 8.51, "b": 8.543, "c": 7.121, "beta": 126.05}, "sites": [["Cu", "4b", 0, 0.2365, 0], ["Hg", "2a", 0.5011, 0, 0.4891], ["Si", "2a", 0.0069, 0, 0.4757], ["Te", "2a", 0.6368, 0, 0.2091], ["Te", "4b", 0.1328, 0.2275, 0.7585], ["Se", "2a", 0.0989, 0, 0.2275]], "relaxed_in": "r²SCAN+rVV10", "starting_structure": "a calculated one from the Open Quantum Materials Database"}, "values": {"host_band_gap_eV": 0.7, "stable_charges": [0], "transition_levels": []}, "ground_state": {"method": "r²SCAN+rVV10", "program": "our DFT code", "energy_above_hull_meV_per_atom": 23, "magnetic_order": "none"}, "notes_on_the_results": {"notes": ["Charges from +2 to −2 were calculated, in a supercell of 48 atoms whose images lie 11.1 Å apart. There, at one mean-value k-point, away from Γ, VASP relaxed 15 defect structures with PBEsol, and then, with r²SCAN+rVV10, the best at each charge that the defect held. A relaxation stops, often at its first step in the second functional, once it is predicted to gain under 4 meV more in the first or 8 meV in the second, and that gain is counted. One that runs out of steps may have up to 50 meV left. The size correction (after Kumagai and Oba) uses a static permittivity of 12.6 to 16.6 by axis, from our DFT code's perturbation theory with r²SCAN. That functional gives this crystal a direct gap of only 0.27 eV, so the permittivity is a rough one, from a coarse k-mesh that avoids the points of high symmetry.", "VASP then ran HSE06 on one of the defect's structures and on the perfect cell, with the atoms held. Those are the states that were stable in r²SCAN or might become so, and the hybrid hasn't tested any other charge. The valence-band top is the perfect cell's highest level, moved by r²SCAN's step from its k-point to the true top, and the gap of 0.7 eV is HSE06's by our DFT code. Spin–orbit coupling is left out, and may narrow that gap by up to a few tenths of an eV.", "The defect is neutral at every Fermi level, with no level found in the gap. No positive state was found to be stable in the gap. No negative state was found to be stable in the gap.", "Counting from the valence-band top, the study from r²SCAN+rVV10's energies, in the same gap, has no level in the gap.", "At a charge of 0, it has 1 Si at 2.52 Å, 2 Cu at 2.53 Å and 1 Hg at 2.84 Å, where Se had 1 Si at 2.32 Å, 2 Cu at 2.41 Å and 1 Hg at 2.77 Å."]}, "run_times": {"this_property": ["Our DFT code, r²SCAN single point, 2 runs (8 atoms): 12 s (48 k-points) and 28 s (200 k-points) on 4 vCPUs (AMD EPYC).", "Our DFT code, r²SCAN single point with band energies (8 atoms, 5×5×5 k-mesh, bands at 172 k-points): 15 s on 16 vCPUs (AMD EPYC).", "Our DFT code, r²SCAN single point with band energies, 3 runs (8 atoms): from 11 s (100 k-points, bands at 4 k-points) to 20 s (5×5×5 k-mesh, bands at 5 k-points) on 4 vCPUs, summing to 51 s.", "Our DFT code, HSE06 single point with band energies, 2 runs (8 atoms, 75 k-points): 2.1 min (bands at 2 k-points) and 2.1 min (bands at 5 k-points) on 16 vCPUs (AMD EPYC).", "Our DFT code, HSE06 single point (8 atoms, 75 k-points): 81 s on 16 vCPUs (AMD EPYC).", "Our DFT code, r²SCAN DFPT permittivity and Born charges with their ground state (8 atoms, 45 k-points): 13 min on 4 vCPUs (Intel Xeon 6975P-C).", "Our DFT code, r²SCAN DFPT Γ-point phonons with their ground state (8 atoms, 45 k-points): 39 min on 4 vCPUs (AMD EPYC 9R45).", "pydefect, finite-size charge corrections, 12 runs: 2 to 3 s each on 4 vCPUs (AMD EPYC), summing to 32 s.", "Its runs, timed or not, include those on the perfect crystal, and the semilocal search for the defect's structures."]}}